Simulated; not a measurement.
{"formula": "UNi2As2", "space_group": "P4/nmm", "property": "electric field gradients and quadrupole couplings", "method": {"name": "r²SCAN", "program": "our DFT code", "known_error": "In our tests on 74 crystals, none a known magnet or with a U, 83 quadrupole couplings lay typically 10% from the measured ones, but small ones can be far off, and in four salts with nearly degenerate d orbitals Fe's Mössbauer splittings were mostly 1.6 to 3 times too large."}, "notes": ["The gradients are for atoms at rest. Vzz is the tensor's principal value of largest size. A coupling is the size of eQVzz/h, for the isotope's tabulated quadrupole moment Q (Stone, IAEA, INDC(NDS)-0833, 2021). A site's number counts its element's sites in the structure's order.", "Spin–orbit coupling is left out, which can move the gradients at and beside U. In our tests it moved some heavy elements' by next to nothing, and Bi's in Bi₂Se₃ by over half.", "The gradients are those of the magnetic state, whose order, uneven filling of the orbitals or slight distortion can give a site a gradient or an asymmetry that the structure's symmetry forbids. Where it makes a site's atoms differ, the largest is given. An NQR line leaves out the hyperfine field of that order, which would split it.", "The remaining notes are on the crystal's structure and ground state.", "A real form can lie above another if it is made at high pressure or temperature. DFT can also misrank two forms, as r²SCAN puts rutile above anatase, and hcp Co above bcc.", "A partly filled 5f shell has several states in r²SCAN, and a calculation can end in one that is up to 0.1 eV per atom above the lowest, with another gap and another ranking of the magnetic orders. In our tests, r²SCAN's volumes for metals with moments on uranium ran from 4% too small to 7% too large.", "DFT can miss strong correlation in the 5f bands of uranium, so the real states at the Fermi level may be quite different.", "r²SCAN can give a metal moments that are too large, or that the real one lacks, and can choose the wrong order."], "caution": "Some of these results are doubtful; see the notes after them.", "structure": {"origin_choice": 2, "cell": {"a": 4.195, "c": 9.189}, "sites": [["U", "2c", 0.25, 0.25, 0.2471], ["Ni", "2a", 0.75, 0.25, 0], ["Ni", "2c", 0.25, 0.25, 0.6167], ["As", "2b", 0.75, 0.25, 0.5], ["As", "2c", 0.25, 0.25, 0.8701]], "relaxed_in": "r²SCAN", "starting_structure": "a calculated one from the Materials Project"}, "values": {"sites": {"U": {"Vzz_1e21_V_per_m2": null}, "Ni1": {"Vzz_1e21_V_per_m2": 0.63, "asymmetry": 0.04, "isotope": "61Ni", "quadrupole_coupling_size_MHz": 2.47, "highest_NQR_line_MHz": 1.23}, "Ni2": {"Vzz_1e21_V_per_m2": 0.17, "asymmetry": 0.47, "isotope": "61Ni", "quadrupole_coupling_size_MHz": 0.666, "highest_NQR_line_MHz": 0.345}, "As1": {"Vzz_1e21_V_per_m2": -11.2, "asymmetry": 0.14, "Vzz_axis": "along c", "isotope": "75As", "quadrupole_coupling_size_MHz": 84.0, "highest_NQR_line_MHz": 42.1}, "As2": {"Vzz_1e21_V_per_m2": 1.76, "asymmetry": 0.62, "Vzz_axis": "along c (towards a neighbouring Ni)", "isotope": "75As", "quadrupole_coupling_size_MHz": 13.2, "highest_NQR_line_MHz": 7.04}}}, "ground_state": {"method": "r²SCAN", "program": "our DFT code", "energy_above_hull_meV_per_atom": 24, "magnetic_order": "antiferromagnetic", "kind_of_order_is_decided_in_this_method": false}, "notes_on_the_results": {"notes": ["In 10²¹ V/m², Vzz comes out as −6.23 (asymmetry 0.19) at U. That isn't given as a value, since the f shell may be partly filled, and this calculation can't be relied on for which of its orbitals are filled.", "By Löwdin's projections, As1's p orbital along the axis of Vzz holds 1.30 electrons, and the two across it 1.14 each on average; As2's p orbital along the axis of Vzz holds 1.25 electrons, and the two across it 1.27 each on average. These counts move charge from anions to cations, so they compare only between sites with like neighbours, and to about 0.03 electron. In our tests an imbalance of under 0.2 electron followed the gradient poorly.", "The gradient at Ni1 and Ni2 is less sure than the known error says. In our repeats of gradients over 0.3 × 10²¹ V/m² that passed our other checks, our DFT code's and VASP's sizes differed by over a quarter at 17 of 48 sites of Ni and 12 of 44 of Ir, against 4% of all others.", "At Ni1 and Ni2, a coarser mesh of k-points may change the gradient by up to a quarter, or by 0.04 × 10²¹ V/m² where it is small.", "The remaining notes are on the crystal's structure and ground state.", "The crystal lies 24 meV per atom above another structure of this formula, one built by analogy with a form of ThNi₂P₂, in space group Pnma.", "The ground state's moments on uranium are the spins alone, without the orbital moments that spin–orbit coupling brings. The real moments on uranium, and their order, may be quite different, and in many such metals they vanish.", "The magnetic order is undecided, since the lowest states are too close to rank with confidence.", "In its magnetic order, a distortion strains the crystal by up to 0.6%, which is averaged out in the structure that is given.", "Spin–orbit coupling takes the ground state's density of states at the Fermi level from 0.52 to 0.64 per eV per atom."]}, "run_times": {"this_property": ["Our DFT code, r²SCAN single point with electric field gradients, 2 runs (20 atoms, spin-polarised): 1.8 min (294 k-points) and 2.8 min (560 k-points) on 16 vCPUs (AMD EPYC).", "Our DFT code, r²SCAN single point (20 atoms, 294 k-points, spin-polarised): 1.9 min on 16 vCPUs (AMD EPYC).", "Together these used 1.7 vCPU-hours."]}}